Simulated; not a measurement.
{"subject": "Diffusion of one Al adatom on Mo(110)", "series": ["Adatoms on Mo(110), in which the adatom changes", "Al adatoms on metals' bcc (110) faces, in which the substrate's metal changes"], "substrate": "The cell has Mo₆₄ and one adatom, in 10.89 × 10.89 Å at 109°, and is 22.2 Å high. It was cut from the bcc crystal (a = 3.143 Å in r²SCAN+rVV10), with close-packed rows along x, and its lowest 32 atoms are held. The clean slab was relaxed in each semilocal method, also from one random shake, which found nothing lower by over 0.02 eV. No other reconstruction was tried, whatever the real face does.", "method": {"r²SCAN+rVV10": "Plane-wave PAW in the DFT code, with a cutoff of 450 eV (the middle of a smooth one), 3 × 3 k-points centred on Γ, Gaussian smearing of 0.15 eV extrapolated to zero, and a dipole correction. Sites and saddles were run without spin, unless a test of each found a lower magnetic state. Each site and saddle is converged to 0.03 eV/Å on DFT's own forces, and each saddle's DFT curvature along its path is negative or nearly zero, unless a doubt says otherwise. Forces had an SCF tolerance of 1e-6 eV an atom, which is looser than the default. Each energy had the default, and the program's search for lower electronic states.", "PBEsol": "Converged in the same way at its own lattice constant (-0.4%), with a cutoff of 420 eV. Its points began at r²SCAN+rVV10's, and it had no search of its own for other sites or paths.", "RPBE": "Converged in the same way at its own lattice constant (+1.0%), with a cutoff of 420 eV. Its points began at r²SCAN+rVV10's, and it had no search of its own for other sites or paths.", "search": "The learned potential PET-MAD-S v1.6.0 and then PET-OMAD-S v1.0.0, corrected to this case's 10 r²SCAN+rVV10 points, proposed the structures. From 6 unlike places it found 1 site and traced 2 paths between sites, and 2 exchanges with one surface atom, of which DFT followed the lowest if it came within about 0.6 eV of the hops. Every energy here is DFT's, but which sites a saddle joins, and the stability of each point in other directions, rest on that corrected potential. An exchange that DFT didn't follow can still end far below the adatom's lowest site.", "left_out": "The energies have no zero-point or thermal part, and no spin–orbit coupling. The cell is neutral, and the surface has no defects but those named."}, "known_errors": ["Against 87 measured barriers on flat faces, mostly of metals, r²SCAN+rVV10's median error is 26% (0.08 eV), more often too high than too low, which misses our mark of 20%. Between cases that share an adatom or a substrate and differ by over 0.1 eV, it has the right order in 169 of 186 pairs, with a mean error of 47% of the mean difference. The measurements have errors too, and those of different laboratories sometimes differ severalfold. On the 67 that all three have, the median errors are 25% in r²SCAN+rVV10, 26% in PBEsol and 19% in RPBE.", "Against 26 measured adsorption energies of metal atoms, nearly all on metals, r²SCAN+rVV10's median error is 26% (0.53 eV; always guessing the measured median gives 15%), and it binds too strongly in 21. That misses our mark of 10%.", "A harder search from other starts, begun on another potential, was made for 24 random cases of this sort. It changed none of 31 barriers by over 0.03 eV, and 2 more had a value in only one of the searches. Rearranged structures are only met by chance, and it met one over 0.1 eV below the usual search's lowest in 1 of those cases. In one its lowest site was 1.6 eV (20%) higher.", "In 15 random cases on flat metals, two more layers with a finer k-mesh and more vacuum changed barriers by a mean of 0.01 eV (2% of their mean size) and at most 0.03 eV, and adsorption energies by a mean of 0.04 eV (1% or less of their mean size) and at most 0.14 eV. In 1 case the larger cell gave no barrier. In one more the two cells' lowest sites were unlike structures, 2.8 eV apart.", "In 11 random cases on flat metals, a wider cell changed barriers by a mean of 0.01 eV (3% of their mean size) and at most 0.07 eV, and adsorption energies by a mean of 0.04 eV (1% of their mean size) and at most 0.11 eV. In one more the two cells' lowest sites were unlike structures, 1.1 eV apart."], "meanings": "An adsorption energy is from the clean slab and the free atom, and is negative where the atom binds. A barrier for hopping is the highest saddle on the lowest route that was found from the adatom's lowest site to a copy of it, less that site's energy. A structure counts as rearranged, and not as a site, if an atom of the slab has left its place, or if the adatom lies over 2 Å below where it would touch the slab from above (by covalent radii).", "energies_eV": {"barrier for hopping, in the easiest direction": {"r²SCAN+rVV10": 0.5, "PBEsol": 0.465, "RPBE": 0.444}, "adsorption energy": {"r²SCAN+rVV10": -4.215, "PBEsol": -4.207, "RPBE": -3.533}}, "agreement_between_methods": ["The barrier for hopping spans 0.056 eV among these 3 methods, or 12% of their mean size.", "The adsorption energy spans 0.682 eV among these 3 methods, or 17% of their mean size.", "They agree on the sign of each energy that more than one of them gives."], "rates_per_second": {"about": "At 25, 100, 250 and 400 °C, for crossing one copy of that saddle from the site that its barrier counts from, by transition-state theory with no tunnelling or recrossing. Every method takes r²SCAN+rVV10's prefactors, which treat the adatom alone, on a held slab, as a quantum harmonic oscillator. The prefactors haven't been checked against measurements, and an error of 0.1 eV in a barrier changes a rate 49-fold at 25 °C and 5.6-fold at 400 °C.", "hopping, in the easiest direction": {"prefactor": "4.4e12, 4.4e12, 4.4e12, 4.3e12 (from vibrations of 3.8, 6.4 and 9.0 THz at the site, and 5.8 and 8.7 THz across the saddle)", "r²SCAN+rVV10": "1.6e4, 7.8e5, 6.7e7, 7.9e8", "PBEsol": "6.1e4, 2.3e6, 1.4e8, 1.4e9", "RPBE": "1.4e5, 4.4e6, 2.3e8, 2.1e9", "fastest_over_slowest": "8.8, 5.7, 3.5, 2.6"}}, "routes_in_r²SCAN+rVV10": {"barrier for hopping, in the easiest direction": "Routes of this height span the whole plane. On the corrected potential one of them has 1 move, of 2.7 Å, and advances by (-0.9, 2.6) Å."}, "sites_and_saddles_in_r²SCAN+rVV10": {"lowest site": {"place": "a long bridge (the lattice's own site)", "nearest_neighbours_A": "2 Mo at 2.55, 2 Mo at 2.88", "height_over_the_clean_slab's_outermost_atom_A": 1.93, "most_displaced_atom_of_the_slab": "Mo, by 0.08 Å", "adatom's_Bader_charge_e": 0.57, "adatom's_Hirshfeld_moment_muB": 0.0, "change_in_the_work_function_eV": -0.17, "atoms_around_the_adatom_A": "Al 0.00 0.00 0.00; Mo 0.95 1.34 -1.95; Mo -0.95 -1.34 -1.95; Mo -1.79 1.27 -1.86; Mo 1.79 -1.27 -1.86; Mo 0.00 0.00 -4.08"}, "saddle of the hop": {"energy_over_the_lowest_site_eV": 0.5, "place": "a short bridge", "nearest_neighbours_A": "2 Mo at 2.54", "height_over_the_clean_slab's_outermost_atom_A": 2.03, "most_displaced_atom_of_the_slab": "Mo, by 0.13 Å", "adatom's_Bader_charge_e": 0.58, "adatom's_Hirshfeld_moment_muB": 0.0, "change_in_the_work_function_eV": -0.2, "adatom's_rough_share_of_the_motion_along_the_path": 0.97, "atoms_around_the_adatom_A": "Al 0.00 0.00 0.00; Mo 1.48 0.04 -2.06; Mo -1.48 -0.04 -2.06; Mo -0.43 -2.52 -1.97; Mo 0.43 2.52 -1.97; Mo 2.27 -2.56 -2.00; Mo -2.27 2.56 -2.00"}}, "clean_surface": {"work_function_eV": {"r²SCAN+rVV10": 4.75, "PBEsol": 4.72, "RPBE": 4.43}, "top_layer's_d_band_centre_from_the_Fermi_level_eV": {"r²SCAN+rVV10": {"Mo": -0.22}}}, "free_atom": {"moment_muB": {"r²SCAN+rVV10": 1.0, "PBEsol": 1.0, "RPBE": 1.0}}, "run_times": ["r²SCAN+rVV10 relaxation of a bulk metal in the DFT code (1 atoms): 9 s on 8 vCPUs (AMD EPYC).", "r²SCAN+rVV10 relaxation of a clean slab (64 atoms): 388 s on 16 vCPUs (AMD EPYC).", "search for sites and paths on the learned potential PET-MAD-S v1.6.0 (65 atoms): 605 s on 8 vCPUs (AMD EPYC).", "r²SCAN+rVV10 single points that steer the search in the DFT code (65 atoms): 362 s on 16 vCPUs (Intel Xeon).", "search for sites and paths on the learned potential PET-OMAD-S v1.0.0, corrected to the DFT points so far, 2 runs (65 atoms): 141 to 172 s each on 8 vCPUs (AMD EPYC).", "r²SCAN+rVV10 points that settle a minimum, and its search for lower states, in the DFT code (65 atoms): 439 s on 16 vCPUs (AMD EPYC).", "r²SCAN+rVV10 points that settle a saddle, and its search for lower states, in the DFT code (65 atoms): 783 s on 16 vCPUs (Intel Xeon 6975P-C).", "r²SCAN+rVV10 single point of a clean slab, with the search for lower states, in the DFT code (64 atoms): 391 s on 16 vCPUs (AMD EPYC).", "r²SCAN+rVV10 states of a free atom in the DFT code (1 atoms): 222 s on 8 vCPUs (AMD EPYC).", "r²SCAN+rVV10 single points for the adatom's vibrations in the DFT code, 2 runs (65 atoms): 252 to 255 s each on 16 vCPUs (AMD EPYC, Intel Xeon 6975P-C).", "PBEsol relaxation of a bulk metal in the DFT code (1 atoms): 7 s on 8 vCPUs (AMD EPYC).", "PBEsol relaxation of a clean slab, 2 runs (64 atoms): 19 to 195 s each on 16 vCPUs (AMD EPYC).", "PBEsol single point of a clean slab, with the search for lower states, in the DFT code (64 atoms): 199 s on 16 vCPUs (AMD EPYC).", "PBEsol states of a free atom in the DFT code (1 atoms): 65 s on 8 vCPUs (AMD EPYC).", "PBEsol points that settle a minimum, and its search for lower states, in the DFT code (65 atoms): 422 s on 16 vCPUs (Intel Xeon).", "PBEsol points that settle a saddle, and its search for lower states, in the DFT code (65 atoms): 322 s on 16 vCPUs (AMD EPYC).", "RPBE relaxation of a bulk metal in the DFT code (1 atoms): 7 s on 8 vCPUs (AMD EPYC).", "RPBE relaxation of a clean slab, 2 runs (64 atoms): 21 to 323 s each on 16 vCPUs (AMD EPYC).", "RPBE single point of a clean slab, with the search for lower states, in the DFT code (64 atoms): 215 s on 16 vCPUs (AMD EPYC).", "RPBE states of a free atom in the DFT code (1 atoms): 41 s on 8 vCPUs (AMD EPYC).", "RPBE points that settle a minimum, and its search for lower states, in the DFT code (65 atoms): 215 s on 16 vCPUs (AMD EPYC).", "RPBE points that settle a saddle, and its search for lower states, in the DFT code (65 atoms): 351 s on 16 vCPUs (Intel Xeon)."]}